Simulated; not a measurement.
{"step": "CHC(CF3)O* + O* → CC(CF3)O* + OH*", "face": "Rh(100)", "about": "Part of a network of reactions for the thermal atomic layer deposition of Rh on itself. The slab was cut from the crystal at rev-vdW-DF2's lattice (a = 3.811 Å), and is 7.6 Å thick, with its lowest 60% of atoms held. In rev-vdW-DF2 its surface energy is 14% above that of the lowest face that was tried, (111). In rev-vdW-DF2's tests of this slab with Cl, CO and an adatom, a finer k-mesh than the energies' moved an energy of adsorption by up to 0.01 eV (0.6%), a wider cell (where the site was the same) by 0.007 eV (0.4%), and more held layers by 0.02 eV (1.1%), where the percentages are of those energies' mean size.", "method": "Plane-wave PAW DFT in our DFT code. rev-vdW-DF2 made the structures and vibrations, from starts that learned potentials proposed, and r²SCAN+rVV10, optB88-vdW and RPBE are single points on those structures. optB88-vdW is close kin to rev-vdW-DF2, so their agreement shows little, and RPBE has no dispersion, so it binds large fragments too weakly. A star marks what is adsorbed. Each fragment is alone in its cell on a clean face, where a film that grows is crowded and rough. Energies are electronic, with no zero-point energy unless they say so. The slab is Rh80, with its lowest 48 atoms held, in a cell of 1.16 nm² by 25 Å, with a dipole correction. Its k-mesh is 2×2 shifted for structures and 3×3 for energies, which are extrapolated from a Gaussian smearing of 0.2 eV. Each energy had a search for lower electronic states. rev-vdW-DF2's also tested for a magnet, and the other methods have spin only where it found one. Wavenumbers are with the slab held still, so by the reduced mass the stretch of a bond to one of its atoms is too low, by up to about half where that atom is much the lighter. Reactants and products are each at their lowest found, and apart, from runs that aren't among those timed here. Atoms count as bonded within 1.22 times the sum of their covalent radii plus 0.1 Å, and hollows of different stacking aren't told apart.", "search": "The learned potential PET-MAD began 18 scans and 40 guesses with the bonds half made, and refined the lowest, which it also tried at 24 other places. Another learned potential climbed from 32 copies of the lowest tops. DFT tried 1 of the lowest paths, and a lower one may exist. Moves between sites and conformers are taken to be faster than the step. One calculator jumped between all these structures, which is the likely cause of any warning on its trajectory's energy.", "known_errors": ["Against 15 barriers of small molecules on Ru, Rh, Ir and NiAl, derived from measurements (three are those of functionals that match molecular beams, one of them RPBE), the mean absolute error was 0.41 eV (46% of the mean size) in rev-vdW-DF2, 0.50 (55%) in r²SCAN+rVV10, 0.35 (39%) in optB88-vdW and 0.16 (18%) in RPBE. On average rev-vdW-DF2 put the 7 from the gas 0.56 eV (77%) too low, the 5 splittings on the surface 0.29 eV (31%) too low and the 3 recombinations 0.28 eV (22%) too high. In rev-vdW-DF2, 29 differences between them of over 0.2 eV (0.87 on average) were 58% off, and 86% had the right sign. So rev-vdW-DF2 missed our pass mark (0.2 eV and 25%, with differences under 50% off and 85% right in sign). RPBE met it. Trends between faces are barely tested. No measured case had a halogen, a precursor or a large ligand, or was on Mo or a silicide.", "A random 162 steps were searched again on PET-MAD alone, about three times as hard and from another seed. In rev-vdW-DF2 its top was over 0.1 eV lower (about 14% of a typical barrier) in 24, and that much higher in 11. Only 10 of the lower ones were converged saddles that lead to the products, and those were at most 0.5 eV lower.", "As a test of the program alone, VASP made r²SCAN+rVV10 single points on the same structures for 1099 steps of smaller fragments without spin. Its barriers differed from our DFT code's by a mean 0.004 eV (0.6% of their mean size), and by at most 0.03."], "outcome": "The top is a saddle that was converged on DFT's forces, with a negative curvature along its mode. DFT relaxations from its two sides gave the structures before and after it. Those could stop at 0.05 eV/Å, so either may be a shelf and no true minimum.", "top_above_the_reactants_eV": {"rev-vdW-DF2": 0.85, "r²SCAN+rVV10": 0.94, "optB88-vdW": 0.9, "RPBE": 0.86, "range": "0.09 eV, 10% of their mean size (0.09 eV without RPBE)"}, "reaction_energy_eV": {"rev-vdW-DF2": 0.21, "r²SCAN+rVV10": 0.27, "optB88-vdW": 0.26, "RPBE": -0.01, "range": "0.28 eV, 149% of their mean size (0.06 eV without RPBE)", "signs": "too near zero to tell"}, "rates": {"about": "By transition-state theory, at kT/h over the highest in free energy of the top and the two sides, with no tunnelling, diffusion or count of equivalent paths. Where two fragments meet, a constant is per site, and is to be multiplied by both coverages. The adsorbate's atoms vibrate harmonically on a rigid slab, with imaginary modes and those under 50 cm⁻¹ raised to that, which understates the entropy of what is loosely bound.", "°C": [200, 300, 400], "forward": {"rev-vdW-DF2_zero_point_change_to_the_top_eV": -0.12, "rev-vdW-DF2_prefactor_over_the_top_at_300_°C_per_s": "2.6e+12", "log10_rate_constant_per_s": {"rev-vdW-DF2": [4.5, 5.9, 6.9], "r²SCAN+rVV10": [3.6, 5.2, 6.3], "optB88-vdW": [4.1, 5.6, 6.6], "RPBE": [4.5, 5.9, 6.9], "range": [0.9, 0.7, 0.6], "range_without_RPBE": [0.9, 0.7, 0.6]}}, "backward": {"rev-vdW-DF2_zero_point_change_to_the_top_eV": -0.11, "rev-vdW-DF2_prefactor_over_the_top_at_300_°C_per_s": "9.7e+11", "log10_rate_constant_per_s": {"rev-vdW-DF2": [6.3, 7.3, 8.0], "r²SCAN+rVV10": [6.1, 7.1, 7.8], "optB88-vdW": [6.5, 7.4, 8.1], "RPBE": [3.9, 5.3, 6.3], "range": [2.6, 2.1, 1.8], "range_without_RPBE": [0.4, 0.3, 0.3]}}}, "in_rev-vdW-DF2": {"apart": {"CHC(CF3)O*": "C to 2 Rh; C to 1 Rh; O to 2 Rh", "O*": "O to 4 Rh", "CC(CF3)O*": "C to 4 Rh; C to 1 Rh; O to 1 Rh", "OH*": "O to 2 Rh"}, "along_the_path": {"before": {"eV_against_the_top_on_the_structures_mesh": -0.73, "parting_C1–H2_Å": 1.1, "forming_H2–O9_Å": 2.3, "bonded": "C to 2 Rh; C to 1 Rh; O to 2 Rh (×2)"}, "top": {"eV_against_the_top_on_the_structures_mesh": 0.0, "parting_C1–H2_Å": 1.38, "forming_H2–O9_Å": 1.22, "bonded": "C to 2 Rh; C to 1 Rh; O to 2 Rh (×2)"}, "after": {"eV_against_the_top_on_the_structures_mesh": -0.32, "parting_C1–H2_Å": 2.28, "forming_H2–O9_Å": 0.98, "bonded": "C to 2 Rh (×2); O to 2 Rh (×2)"}}, "at_the_top": {"bonds_to_the_slab_Å": {"C1–Rh(s)": [1.94, 2.04], "C3–Rh(s)": [2.34], "O4–Rh(s)": [2.09, 2.19], "O9–Rh(s)": [1.98, 1.99]}, "own_bonds_Å": {"C1–H2": 1.38, "C1–C3": 1.41, "C3–O4": 1.36, "C3–C5": 1.53, "C5–F6": 1.35, "C5–F7": 1.35, "C5–F8": 1.35, "H2–O9": 1.22}, "bader_charge_e": -1.3, "bader_charges_e": {"C1": -0.36, "H2": 0.43, "C3": 0.52, "O4": -0.97, "C5": 1.77, "F6": -0.63, "F7": -0.61, "F8": -0.63, "O9": -0.82}, "work_function_eV": {"clean": 5.37, "with_it": 5.76}, "d_band_centre_of_the_bonded_atoms_when_clean_eV": -1.69, "largest_move_of_a_slab_atom_Å": 0.14, "wavenumbers_cm-1": "1401i 41 49 62 157 177 190 303 353 364 399 426 454 490 503 547 613 635 672 784 1042 1073 1084 1107 1176 1241 1325", "structure_Å": "C1 0.00 0.00 1.44; H2 0.07 1.34 1.75; C3 0.65 -1.15 1.94; O4 0.21 -2.40 1.64; C5 1.52 -1.12 3.19; F6 2.08 0.09 3.38; F7 0.77 -1.40 4.28; F8 2.52 -2.04 3.14; O9 0.09 2.53 1.49; Rh(s) -1.35 0.02 0.05; Rh(s) 1.53 -0.02 0.10; Rh(s) -1.29 -2.67 0.07; Rh(s) 1.54 -2.71 0.06; Rh(s) -1.30 2.74 0.09; Rh(s) 1.49 2.73 0.10"}}, "run_times": ["a search for a fragment's poses with the learned potential PET-MAD (88 atoms): 777 s on 16 vCPUs (Intel Xeon).", "a search for a step's saddles with the learned potential PET-MAD (89 atoms): 2,208 s on 16 vCPUs (Intel Xeon).", "rev-vdW-DF2 search for a saddle and its ends in our DFT code, with the learned potential PET-MAD choosing the steps (89 atoms): 622 s on 16 vCPUs (Intel Xeon).", "rev-vdW-DF2 relaxation of a slab in our DFT code (80 atoms): 67 s on 16 vCPUs (Intel Xeon).", "rev-vdW-DF2 single point on a slab in our DFT code, with a search for lower electronic states, 3 runs (80 to 89 atoms): 36 to 651 s each on 16 vCPUs (AMD EPYC, Intel Xeon).", "r²SCAN+rVV10 single point on a slab in our DFT code, with a search for lower electronic states, 2 runs (80 to 89 atoms): 157 to 165 s each on 16 vCPUs (AMD EPYC).", "optB88-vdW single point on a slab in our DFT code, with a search for lower electronic states, 2 runs (80 to 89 atoms): 81 to 129 s each on 16 vCPUs (AMD EPYC, Intel Xeon).", "RPBE single point on a slab in our DFT code, with a search for lower electronic states, 2 runs (80 to 89 atoms): 53 to 153 s each on 16 vCPUs (AMD EPYC, Intel Xeon).", "searches for saddles and their ends with a learned potential, and not DFT (89 atoms): 27 s on one shared H100.", "rev-vdW-DF2 force constants of an adsorbate by finite differences in our DFT code, 2 runs (89 atoms): 612 to 643 s each on 16 vCPUs (AMD EPYC)."]}